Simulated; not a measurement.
{"formula": "MgPd2Ga2", "space_group": "P4/mbm", "property": "optical response and colour of a metal", "method": {"name": "r²SCAN", "program": "dft", "known_error": "In our tests on 21 metals, its reflectance near 633 nm missed the measured one by 4 percentage points in the median, but by 19 to 28 in copper, TiN and AuAl₂, and in an earlier test by 38 in VN."}, "notes": ["The spectrum is that of independent particles, without local fields or spin–orbit coupling. The free electrons' damping isn't calculated, but taken as 0.1 eV. The transitions between bands are smeared by 0.1 eV, and their lifetimes, which would smooth peaks and dips, are left out.", "A reflectance is a flat surface's at normal incidence, and the colour is that of its mirror reflection in daylight. They and ε are means over polarisations. The film is free-standing and has that mean ε, and the sunlight is AM1.5G. The sphere is far smaller than the wavelength, and a value for a range is a mean over photon energy.", "The lowest plasmon is taken as the first energy at which ε₁ rises through zero with an ε₂ under 2, or under 5 if that zero is sharp. The strongest peak of energy loss can lie far higher. Over 8 eV ε₁ often grazes zero, so the plasmon can be many eV wide, and another zero could have counted. Its energy hasn't been tested against measurement."], "caution": "The crystal's structure or ground state is in some doubt; see the notes after the results.", "structure": {"cell": {"a": 7.128, "c": 3.115}, "sites": [["Mg", "2a", 0, 0, 0], ["Pd", "4g", 0.1477, 0.6477, 0], ["Ga", "4h", 0.3503, 0.8503, 0.5]], "relaxed_in": "r²SCAN", "starting_structure": "a calculated one from the Alexandria database"}, "values": {"unscreened_plasma_energy_of_free_electrons_eV": 5.1, "least_unscreened_plasma_energy_over_polarisations_eV": 4.75, "polarisation_of_plasmon_and_onset": "along c", "lowest_plasmon_eV": 12.06, "interband_onset_eV": null, "reflectance_percent": {"450 nm": 63, "550 nm": 62, "633 nm": 62, "650 nm": 62}, "permittivity_at_633_nm": {"ε1": -5.9, "ε2": 26}, "interband_ε2": {"0.5 eV": 47, "0.75 eV": 24, "1 eV": 23, "1.25 eV": 27, "1.5 eV": 29, "2 eV": 25, "3 eV": 9.5, "5 eV": 6.8}, "plasmonic_quality_−ε1/ε2_at_633_nm": 0.23, "colour_CIELAB": {"L*": 83, "a*": -1, "b*": 0, "C*": 1}, "sunlight_absorbed_by_an_opaque_piece_percent": 37, "daylight_through_a_10_nm_film_percent": 18, "width_of_hyperbolic_range_eV": 0.0, "absorption_of_a_small_sphere_in_water_um2_per_um3": {"400 to 700 nm": 17, "700 to 1350 nm": 4.9}, "mean_interband_ε2_from_800_to_2500_nm": 27}, "ground_state": {"method": "r²SCAN", "program": "dft", "energy_above_hull_meV_per_atom": 55, "magnetic_order": "none"}, "notes_on_the_results": {"notes": ["The free electrons' plasma energy is 5.10 eV (4.8 across c and 5.7 along c). The plasmon is given for light polarised along c, where the crystal conducts best. That polarisation's ε₁ first rises through zero at 1.31 eV, but with an ε₂ of 14 that is too damped to count as a plasmon. The lowest zero that is sharp, or has little loss, is the plasmon at 12.06 eV.", "Up to 8 eV, the mean ε₂ of the transitions between bands has a local peak of 31 at 1.7 eV. For light polarised along c, the ε₂ of the transitions between bands is already over 1 at 0.3 eV, the lowest energy that is looked at, so no onset is given. A clear window, in which it stays under 1 just above the plasmon, is looked for only where the plasmon lies under 5 eV.", "At 633 nm, depending on the polarisation, it reflects 63% across c and 60% along c, a contrast of 2 points by the unrounded values.", "The absorption of a small sphere of it in water has no strong, clear peak between 0.5 and 5 eV, but rises to 63 μm² per μm³ by 5 eV. The sphere's plasmon needs ε₁ near −3.5 and a small ε₂.", "From 3.31 eV to 4.19 eV, ε₁ is negative for one polarisation and positive for another, and that is the widest of several such stretches. But to count as hyperbolic it has to be larger in size than ε₂ in both, and no such range is 0.05 eV wide. Within that stretch it comes nearest at 3.64 eV, where ε is −3.8 + 7.0i across c and 2.2 + 8.0i along c.", "The remaining notes are on the crystal's structure and ground state.", "Another structure of this formula, one from Alexandria in space group C2/c, lies 26 meV per atom below the crystal."]}, "run_times": {"this_property": ["r²SCAN single point with independent-particle optics (10 atoms, 400 k-points, 200-point k-mesh for the optics, 141 bands, k·p interpolation between the k-points): 53 s on 4 vCPUs (AMD EPYC)."]}}